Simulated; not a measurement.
{"material": "amorphous SiO₂/largely crystalline HfO₂ with an oxide layer of 75% Y and 25% Ga", "family": "dipole layers between amorphous silica and largely crystalline hafnia", "design": {"dopant": "Ga", "codopant": "Y", "share": 75}, "added_cations_1e14_per_cm2": {"Ga": 1.81, "Y": 5.44}, "method": "Learned potentials made this structure. NEP89 quenched the two films, and PET-MAD relaxed them, and then, with every mass set to 25 u, melted the middle of the stack at 5000 K, held it at 3200 K for 4.5 ps, cooled it to 1400 K in 9 ps and then to 100 K, and relaxed it. r²SCAN at 500 eV (PAW, Γ point, dipole correction) then relaxed it for up to 12 steps, towards 0.12 eV/Å. Atoms tagged 0 stayed where the potentials put them, and those tagged 2 moved as one body. The undoped stacks' and crystalline oxides' values were calculated beforehand in the DFT code, with the same PAW files. A threshold shift is the vacuum step of a blank, which is the same stack with a layer of HfO₂, less this stack's.", "check_against_measurements": "This method missed its check: for six elements, differences between mean shifts were 0.32 V off, where 0.25 was allowed and predicting no change gives 0.44. That supports a large change's direction, and not its size. The other quantities are unchecked. No measured shift was compared for Ga. Measured with Y alone, in other stacks: −0.14 V for 0.1 nm of its oxide, and −0.22 V for 0.7 nm (Zheng et al., IEEE Transactions on Electron Devices, 2022).", "limits": "There is no silicon channel, gate metal or fixed charge, and the layer was put at the interface by hand. The potentials have no explicit long-range electrostatics. PET-MAD's energies favour large dipoles more than r²SCAN's do, so it probably exaggerates differences between layers. The slab's free faces can set its gap. The melt's height is fixed by an assumed volume for each oxide, which the added thickness mostly repeats.", "note": "This is one small glass. Its step scatters from glass to glass by 0.6 to 1.2 V, depending on the layer, so only the mean of many is a prediction. A state's shares are as the DFT code divides it among the atoms, and another division would give other shares.", "zero_of_the_shifts": "The blank only adds HfO₂ to HfO₂, which should shift nothing, yet its vacuum step lies 0.26 ± 0.05 V from that of the stack with no layer, for an unknown cause. So the zero of these shifts is unsure by about that much, and those from the blank were mostly more negative than the measured ones. This layer's mean shift is negative from the blank and positive from the stack with no layer, so the calculation doesn't show which way it moves a threshold.", "threshold_shift_of_all_cells_V": {"mean": -0.229, "standard_error": 0.067, "cells": 128, "mean_from_the_stack_with_no_layer": 0.036}, "r2SCAN": {"vacuum_step_hafnia_less_silica_eV": -1.752, "slab_gap_eV": 3.693, "highest_filled_state_shares": {"O": 0.94, "Si": 0.01, "Hf": 0.01, "Y": 0.02, "Ga": 0.02}, "lowest_empty_state_shares": {"O": 0.39, "Si": 0.0, "Hf": 0.61, "Y": 0.0, "Ga": 0.0}, "threshold_shift_V": 0.129, "largest_force_left_eV_per_angstrom": 0.113, "dopants": {"Ga": {"effective_coordination_number": 3.89, "oxygen_bond_angstrom": 1.847, "share_of_its_oxygens_on_Si": 0.0, "share_of_its_oxygens_on_Hf": 0.75}, "Y": {"effective_coordination_number": 5.19, "oxygen_bond_angstrom": 2.282, "share_of_its_oxygens_on_Si": 0.62, "share_of_its_oxygens_on_Hf": 0.29}}, "Si_O_Si_bridges": 42, "oxygens_on_one_Si": 12, "O_O_bonds": 0}, "structure_from_the_learned_potentials": {"cell_angstrom": [10.5, 10.5, 29.0], "elements": "O Si O Si O O O Si Si Si Si O O O O O O O Si O O O O O O O O Si Si O O O Si Si Si Si O O O O O Si O Si Si O O Si O O O Si Si Si O O Si O O O O O O O O O O Si Si O O Si O O O O Hf O Hf O Hf O O O O O O O Hf O O O O Hf O Hf Hf Hf Hf Hf O O O O O O O O Hf Hf O O O O O O O O Hf Hf O O Hf O Hf O O Hf O Hf O Hf O O Hf O Hf O Hf Hf O Hf O O O O O O Y O Y O Y O Y O Y Ga Y O O O O Ga", "tags": "11100011011101111000110011011101001011001111000111100000000100000100000112211211111112122112122122112222121111211122211212222222211211212212112211111111111111111111", "positions_angstrom": [[7.541, 4.5, 12.134], [4.216, 2.454, 11.754], [7.172, 2.632, 9.992], [8.991, 2.382, 6.345], [5.299, 9.043, 7.245], [9.316, 6.219, 5.26], [1.788, 0.667, 13.173], [9.114, 9.798, 10.825], [4.609, 7.704, 7.828], [0.504, 4.902, 10.599], [5.769, 1.029, 13.801], [1.852, 0.005, 10.495], [9.418, 9.768, 7.607], [10.118, 10.357, 12.012], [7.108, 5.342, 9.798], [0.631, 6.316, 11.48], [4.223, 5.282, 9.555], [3.86, 3.095, 8.133], [1.38, 1.75, 6.704], [6.755, 5.609, 5.252], [3.323, 2.072, 10.454], [4.787, 7.775, 9.417], [10.026, 8.776, 5.258], [5.055, 3.831, 5.993], [7.071, 0.034, 13.762], [8.708, 0.595, 9.916], [8.08, 2.36, 7.699], [4.412, 6.614, 10.491], [3.124, 6.527, 14.95], [2.242, 6.374, 13.556], [10.437, 7.407, 7.457], [6.014, 2.523, 14.324], [5.292, 5.45, 5.926], [2.692, 6.386, 6.276], [2.695, 0.951, 9.458], [8.342, 5.941, 8.885], [3.003, 7.086, 11.079], [9.679, 5.393, 9.685], [0.071, 2.704, 6.618], [8.96, 0.892, 5.641], [1.786, 4.475, 9.64], [1.252, 10.198, 11.977], [0.34, 3.73, 11.682], [1.852, 7.107, 12.182], [9.948, 10.167, 6.109], [8.339, 5.241, 7.444], [8.464, 3.611, 5.426], [7.667, 1.442, 9.008], [7.978, 8.847, 11.375], [1.585, 8.692, 12.529], [5.314, 3.643, 11.343], [4.161, 2.634, 6.611], [5.199, 0.071, 7.76], [8.218, 5.172, 5.825], [0.951, 0.298, 6.106], [2.693, 2.35, 5.939], [10.4, 7.28, 5.826], [2.547, 5.174, 7.37], [3.906, 0.121, 8.738], [10.139, 8.858, 9.889], [8.208, 7.57, 8.726], [5.4, 6.366, 7.292], [3.919, 6.022, 5.242], [6.625, 0.3, 8.467], [1.715, 1.569, 8.268], [5.04, 1.164, 12.294], [4.995, 1.237, 6.633], [9.597, 8.398, 8.457], [3.162, 4.442, 8.697], [3.12, 7.67, 7.17], [1.366, 6.71, 5.425], [6.844, 3.984, 10.791], [8.223, 3.005, 19.728], [1.797, 9.787, 23.753], [1.798, 6.289, 23.758], [7.547, 8.362, 19.066], [4.207, 4.485, 19.594], [1.796, 2.786, 23.754], [9.352, 7.835, 19.628], [0.236, 2.847, 20.177], [4.006, 1.032, 19.558], [2.399, 8.134, 18.126], [2.714, 10.006, 19.674], [5.763, 4.523, 18.27], [7.27, 9.789, 16.366], [4.202, 4.539, 21.744], [8.228, 5.978, 19.34], [9.452, 4.544, 21.743], [2.948, 8.037, 23.329], [5.261, 9.801, 20.043], [10.309, 9.761, 19.885], [9.456, 8.036, 21.745], [5.379, 1.107, 18.05], [2.945, 1.037, 23.326], [6.723, 1.039, 21.941], [9.767, 3.498, 16.028], [0.362, 9.787, 22.224], [5.613, 6.288, 22.228], [6.55, 6.53, 18.356], [3.853, 8.193, 19.542], [9.449, 1.043, 21.741], [1.477, 4.539, 21.939], [9.489, 9.791, 23.692], [9.487, 2.791, 23.694], [0.201, 6.272, 20.096], [9.49, 6.288, 23.7], [5.323, 2.714, 20.133], [5.176, 8.141, 18.014], [1.121, 9.735, 17.925], [9.609, 4.5, 19.624], [6.727, 4.54, 21.938], [7.168, 6.81, 16.558], [2.838, 5.83, 19.13], [6.788, 6.485, 13.945], [4.199, 1.038, 21.744], [7.05, 6.288, 23.757], [4.24, 9.79, 23.702], [4.751, 0.055, 14.674], [6.503, 9.838, 18.146], [8.194, 1.039, 23.326], [5.225, 6.365, 20.076], [4.24, 6.286, 23.697], [8.199, 8.038, 23.328], [1.482, 8.038, 21.938], [2.945, 4.536, 23.328], [7.046, 2.79, 23.755], [6.73, 8.037, 21.94], [5.609, 2.79, 22.228], [7.048, 9.787, 23.755], [9.553, 1.25, 19.64], [0.339, 1.237, 18.094], [5.61, 9.787, 22.229], [8.098, 3.011, 16.995], [7.834, 0.715, 18.798], [0.36, 2.789, 22.225], [0.033, 4.654, 17.843], [8.197, 4.539, 23.328], [1.474, 1.038, 21.937], [1.317, 6.344, 17.901], [0.362, 6.29, 22.228], [3.032, 2.782, 18.824], [6.779, 2.637, 18.38], [4.204, 8.044, 21.747], [4.236, 2.788, 23.696], [5.454, 6.464, 11.685], [2.026, 6.252, 16.125], [4.285, 5.455, 14.981], [3.362, 3.208, 12.894], [7.585, 6.806, 11.972], [9.802, 2.066, 14.632], [5.582, 4.519, 13.594], [3.72, 8.065, 15.006], [1.213, 2.844, 13.44], [8.597, 8.25, 14.42], [2.662, 10.012, 15.02], [1.358, 3.068, 15.938], [9.029, 10.346, 14.869], [1.916, 2.159, 17.401], [6.143, 8.638, 14.856], [10.389, 7.876, 17.945], [9.371, 5.136, 15.087], [2.69, 0.467, 17.125], [0.591, 9.765, 15.993], [8.293, 6.578, 15.113]]}, "structure_after_r2SCAN": {"cell_angstrom": [10.5, 10.5, 29.0], "elements": "O Si O Si O O O Si Si Si Si O O O O O O O Si O O O O O O O O Si Si O O O Si Si Si Si O O O O O Si O Si Si O O Si O O O Si Si Si O O Si O O O O O O O O O O Si Si O O Si O O O O Hf O Hf O Hf O O O O O O O Hf O O O O Hf O Hf Hf Hf Hf Hf O O O O O O O O Hf Hf O O O O O O O O Hf Hf O O Hf O Hf O O Hf O Hf O Hf O O Hf O Hf O Hf Hf O Hf O O O O O O Y O Y O Y O Y O Y Ga Y O O O O Ga", "tags": "11100011011101111000110011011101001011001111000111100000000100000100000112211211111112122112122122112222121111211122211212222222211211212212112211111111111111111111", "positions_angstrom": [[7.477, 4.626, 12.089], [4.161, 2.592, 11.715], [7.162, 2.65, 9.996], [8.991, 2.382, 6.345], [5.299, 9.043, 7.245], [9.316, 6.219, 5.26], [1.844, 0.707, 13.127], [9.117, 9.879, 10.807], [4.609, 7.704, 7.828], [0.492, 4.897, 10.56], [5.784, 1.351, 13.771], [1.861, 0.012, 10.474], [9.418, 9.768, 7.607], [10.126, 10.471, 11.984], [7.07, 5.369, 9.754], [0.648, 6.263, 11.488], [4.202, 5.323, 9.522], [3.86, 3.095, 8.133], [1.38, 1.75, 6.704], [6.755, 5.609, 5.252], [3.282, 2.12, 10.436], [4.881, 7.794, 9.404], [10.026, 8.776, 5.258], [5.055, 3.831, 5.993], [7.104, 0.422, 13.558], [8.75, 0.66, 9.874], [8.08, 2.36, 7.699], [4.312, 6.671, 10.423], [3.261, 6.852, 14.732], [2.559, 6.467, 13.292], [10.437, 7.407, 7.457], [5.975, 2.864, 14.242], [5.292, 5.45, 5.926], [2.692, 6.386, 6.276], [2.699, 0.966, 9.449], [8.342, 5.941, 8.885], [2.867, 7.25, 10.788], [9.669, 5.428, 9.677], [0.071, 2.704, 6.618], [8.96, 0.892, 5.641], [1.781, 4.481, 9.621], [1.261, 10.236, 11.958], [0.263, 3.688, 11.568], [1.859, 7.171, 12.032], [9.948, 10.167, 6.109], [8.339, 5.241, 7.444], [8.464, 3.611, 5.426], [7.655, 1.462, 9.001], [7.933, 8.984, 11.343], [1.484, 8.701, 12.444], [5.28, 3.721, 11.265], [4.161, 2.634, 6.611], [5.199, 0.071, 7.76], [8.218, 5.172, 5.825], [0.951, 0.298, 6.106], [2.693, 2.35, 5.939], [10.4, 7.28, 5.826], [2.547, 5.174, 7.37], [3.906, 0.121, 8.738], [10.113, 8.873, 9.902], [8.208, 7.57, 8.726], [5.4, 6.366, 7.292], [3.919, 6.022, 5.242], [6.625, 0.3, 8.467], [1.715, 1.569, 8.268], [4.94, 1.321, 12.334], [4.995, 1.237, 6.633], [9.597, 8.398, 8.457], [3.162, 4.442, 8.697], [3.12, 7.67, 7.17], [1.366, 6.71, 5.425], [6.819, 4.014, 10.769], [8.11, 3.774, 19.396], [1.672, 10.564, 23.326], [1.673, 7.066, 23.33], [7.447, 9.132, 18.704], [4.112, 5.248, 19.18], [1.67, 3.563, 23.327], [9.241, 8.593, 19.238], [0.137, 3.628, 19.752], [3.877, 1.737, 19.045], [2.44, 8.962, 17.512], [2.601, 10.633, 19.385], [5.689, 5.298, 17.908], [7.449, 10.36, 16.101], [4.077, 5.316, 21.317], [8.156, 6.76, 18.97], [9.327, 5.322, 21.316], [2.823, 8.814, 22.902], [5.148, 10.567, 19.572], [10.204, 10.554, 19.502], [9.33, 8.814, 21.317], [5.329, 1.884, 17.61], [2.819, 1.814, 22.899], [6.598, 1.816, 21.513], [9.779, 4.054, 15.711], [0.237, 10.564, 21.797], [5.488, 7.066, 21.801], [6.49, 7.28, 17.978], [3.796, 8.896, 19.083], [9.324, 1.82, 21.314], [1.352, 5.316, 21.512], [9.363, 10.568, 23.265], [9.361, 3.568, 23.266], [0.116, 7.022, 19.676], [9.365, 7.066, 23.272], [5.203, 3.467, 19.701], [5.15, 8.874, 17.54], [1.078, 10.504, 17.735], [9.514, 5.258, 19.184], [6.602, 5.317, 21.511], [7.235, 7.403, 16.215], [2.814, 6.757, 18.778], [6.841, 6.826, 13.704], [4.073, 1.815, 21.316], [6.924, 7.065, 23.33], [4.114, 10.567, 23.274], [4.885, 0.404, 14.797], [6.446, 10.608, 17.71], [8.069, 1.816, 22.898], [5.16, 7.155, 19.673], [4.114, 7.063, 23.27], [8.073, 8.815, 22.901], [1.357, 8.815, 21.511], [2.82, 5.313, 22.901], [6.921, 3.568, 23.328], [6.604, 8.814, 21.512], [5.484, 3.567, 21.8], [6.923, 10.564, 23.327], [9.43, 2.042, 19.235], [0.235, 2.032, 17.686], [5.485, 10.564, 21.802], [8.083, 3.882, 16.734], [7.73, 1.506, 18.402], [0.234, 3.566, 21.798], [0.041, 5.408, 17.448], [8.071, 5.316, 22.9], [1.348, 1.815, 21.51], [1.265, 7.125, 17.53], [0.236, 7.067, 21.801], [2.932, 3.647, 18.467], [6.684, 3.409, 18.021], [4.079, 8.821, 21.32], [4.111, 3.565, 23.269], [5.269, 6.493, 11.678], [2.012, 6.884, 15.78], [4.358, 5.754, 15.068], [3.314, 3.411, 12.807], [7.427, 6.924, 11.684], [9.764, 2.496, 14.467], [5.492, 4.826, 13.5], [3.909, 8.361, 14.63], [1.199, 2.934, 13.317], [8.696, 8.701, 14.256], [2.828, 10.23, 15.039], [1.37, 3.696, 15.538], [9.125, 10.778, 14.603], [1.863, 2.938, 17.082], [6.319, 9.005, 14.636], [10.384, 8.668, 17.624], [9.483, 5.618, 14.659], [2.746, 1.285, 17.127], [0.722, 10.497, 15.773], [8.384, 7.01, 14.796]]}, "run_times": ["melt and quench of 2 cells with the learned potential PET-MAD, 64 runs (164 atoms): 2,831 to 5,038 s each on 4 vCPUs (AMD EPYC, Intel Xeon).", "r²SCAN relaxation, 128 runs (164 atoms): 103 to 878 s each on 16 vCPUs (AMD EPYC, Intel Xeon).", "HSE06 single point, 4 runs (164 atoms): 434 to 702 s each on 16 vCPUs (AMD EPYC, Intel Xeon)."]}